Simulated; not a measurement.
{"molecule": "SnF(dmamp)", "what": "The cross section and rate for the ionisation of (1-dimethylamino-2-methyl-2-propoxo)fluorotin by electrons, with its polarisability, in the gas", "formula": "C6H14FNOSn", "ligands": {"dmamp": "1-dimethylamino-2-methyl-2-propoxo"}, "about": "Each species is calculated as one molecule in vacuum, in its lowest form found. Molecules are chosen to fill series, and some have never been made.", "series": ["The ions of MF(dmamp), in the gas", "The ions of Sn(dmamp)X, in the gas", "The ions of SnFX, in the gas", "The ions of SnF₂₋ₙ(dmamp)ₙ, in the gas"], "method": {"structure": "The lowest form found of the neutral, a singlet, from starts that the learned potential OrbMol-v2 proposed. It was relaxed in ωB97X-D3(BJ), in PySCF.", "cross_section": "The binary-encounter-Bethe (BEB) model of Kim and Rudd (Phys. Rev. A 50, 3954), a formula with no fitted constant, on the binding and kinetic energies of Hartree–Fock orbitals from PySCF 2.15.1. Those are in def2-TZVP. The level with the largest share (88%) of the orbital that ωB97X-D3(BJ)'s ion lacks is moved to ωB97M-V's vertical ionisation energy, as is any that lies above that, and the others keep Hartree–Fock's energies, which are often too deep. The rates depend strongly on those levels, so they're rougher than the peak. It's the total over all the ions that a collision gives, but leaves out excitation followed by autoionisation. Orbitals of like energies are listed together. Atoms beyond Ne have that basis uncontracted, and SBKJC core potentials, after Huo and Kim (Chem. Phys. Lett. 319, 576). Ionisation from those cores is left out.", "on_G₀W₀'s_levels": "The same sum, on ωB97X-D3(BJ)'s orbitals in that basis, with their binding energies from PySCF's G₀W₀ (density-fitted, by analytic continuation), and with no level moved. Each estimates a band of the photoelectron spectrum, without spin–orbit coupling, though beyond about 20 eV a real band often breaks up into satellites. Levels that DFT puts deeper than 40 eV only keep DFT's energies, and are marked so. A level's make-up is Löwdin's, in the free atoms' orbitals.", "dipole_and_polarisability": "ωB97M-V without its VV10 term, in PySCF, with all electrons in x2c-TZVPPall and diffuse functions. The polarisability is the electronic part alone, from the dipole in small static fields."}, "checks_against_measurements": ["On 13 measured peak cross sections of main-group molecules (etchants, CO2 and halides of Si, Ga, Ge and Sn), BEB on Hartree–Fock's levels is off by a mean of 1.54 Å² (20.6%), and it misses the limits that were set beforehand (20% in values, 50% in their differences, and 85% of those with the right sign). Its mean signed error is -9.8%, and its largest is 3.71 Å². Its differences between related molecules are 38% off, and 10 of the 11 that are clearly not zero have the right sign. On those 13, BEB on G₀W₀'s levels is off by 22.7%, and misses the limits too. On 7 more (alcohols, oxides of nitrogen and C2H2), which are too few to judge, the two are off by 12.5% and 20.6%, or 16.1% and 19.5% with a rough value for SiMe4.", "The rates, and the cross sections away from the peak, aren't checked.", "On 240 measured photoelectron bands up to 20 eV, of 50 small closed-shell molecules with no metal (matched in order), G₀W₀ is off by a mean of 0.24 eV (1.6%) and at most 1.0 eV, which passes the limit of 3% that was set beforehand. On 58 measured first bands of closed shells, many with heavy atoms, G₀W₀ is off by a mean of 0.15 eV (1.3%) and at most 0.5 eV, which passes the limit of 3% that was set beforehand. Radicals' aren't checked.", "On 16 measured polarisabilities (of hydrides, halides, three metallocenes and OsO4), ωB97M-V is off by a mean of 0.31 Å³ (3.6%), which passes the limit of 6% that was set beforehand, as do its trends. It had no case like this one, so this counts as unchecked."], "vertical_ionisation_energy_eV": {"ωB97M-V": 8.76, "PBE0-D3(BJ)": 8.49, "r²SCAN-D4": 8.34, "B2GP-PLYP-D3(BJ)": 8.71}, "Hartree–Fock_orbitals_[binding_eV,kinetic_eV,electrons]": [[9.2, 24.7, 2, "moved to the ionisation energy"], [11.0, 53.2, 2], [11.5, 50.6, 2], [12.1, 41.0, 2], [13.3, 36.1, 2], [13.6, 43.7, 2], [13.7, 32.9, 2], [14.0, 39.5, 2], [14.6, 40.1, 2], [15.0, 32.5, 2], [15.1, 71.1, 4], [15.3, 34.2, 2], [15.7, 32.3, 2], [16.0, 39.7, 2], [16.1, 34.5, 2], [16.6, 33.2, 2], [16.9, 46.8, 2], [18.2, 32.1, 4], [19.3, 30.6, 2], [20.4, 40.4, 2], [23.0, 38.6, 2], [25.2, 35.0, 2], [26.2, 37.2, 2], [26.9, 36.8, 2], [28.4, 41.4, 2], [34.4, 53.3, 2], [35.5, 59.6, 2], [39.8, 103.9, 2], [306.2, 436.0, 12], [425.0, 601.9, 2], [557.9, 794.5, 2], [712.7, 1013.4, 2]], "BEB_cross_section_Å²": {"10 eV": 0.267, "12 eV": 0.802, "15 eV": 2.31, "20 eV": 6.78, "30 eV": 14.1, "50 eV": 20.7, "70 eV": 22.5, "100 eV": 22.3, "200 eV": 18.1, "500 eV": 10.9, "1000 eV": 6.63}, "its_peak": {"eV": 80, "Å²": 22.6}, "BEB_rate_coefficient_for_Maxwellian_electrons_m³_per_s": {"kT = 2 eV": {"value": 4.8e-16, "with_the_methods'_highest_and_lowest_ionisation_energies": [4.8e-16, 5.8e-16]}, "kT = 3 eV": {"value": 3.7e-15, "with_the_methods'_highest_and_lowest_ionisation_energies": [3.7e-15, 4.2e-15]}, "kT = 5 eV": {"value": 2.5e-14, "with_the_methods'_highest_and_lowest_ionisation_energies": [2.5e-14, 2.7e-14]}, "kT = 10 eV": {"value": 1.4e-13, "with_the_methods'_highest_and_lowest_ionisation_energies": [1.4e-13, 1.4e-13]}}, "on_G₀W₀'s_levels": {"G₀W₀_levels_[binding_eV,kinetic_eV,electrons,make-up]": [[8.9, 33.0, 2, "31% Sn 5s, 27% Sn 5p"], [9.4, 57.6, 2, "67% O 2p, 21% C 2p"], [10.1, 54.0, 2, "45% O 2p"], [11.1, 46.6, 2, "23% N 2p, 23% C 2p"], [12.4, 45.4, 4, "42% C 2p, 22% H 1s"], [12.6, 65.3, 4, "62% F 2p"], [13.0, 40.7, 2, "44% C 2p, 30% H 1s"], [13.0, 48.4, 2, "33% C 2p, 22% F 2p"], [13.8, 35.1, 2, "52% C 2p, 30% H 1s"], [14.0, 30.5, 2, "57% C 2p, 35% H 1s"], [14.4, 37.4, 4, "48% C 2p, 24% H 1s"], [14.8, 32.0, 4, "55% C 2p, 28% H 1s"], [15.3, 30.7, 2, "61% C 2p, 24% H 1s"], [15.3, 35.6, 2, "41% C 2p, 21% H 1s"], [16.8, 32.9, 4, "48% C 2p, 20% H 1s"], [17.4, 29.4, 2, "37% C 2p, 24% N 2p"], [18.2, 41.1, 2, "32% C 2p, 20% C 2s"], [20.5, 39.5, 2, "32% H 1s, 26% C 2s"], [22.2, 35.8, 2, "47% C 2s, 32% H 1s"], [23.0, 38.2, 2, "45% C 2s, 25% H 1s"], [23.8, 37.9, 2, "46% C 2s, 30% H 1s"], [24.5, 43.2, 2, "47% C 2s"], [29.0, 60.1, 2, "35% O 2s, 20% N 2s"], [29.9, 52.9, 2, "25% C 2s, 24% N 2s"], [33.5, 104.0, 2, "91% F 2s"], [280.2, 435.5, 12, "99% C 1s", "DFT's"], [393.8, 601.4, 2, "100% N 1s", "DFT's"], [521.6, 793.8, 2, "100% O 1s", "DFT's"], [671.1, 1012.9, 2, "100% F 1s", "DFT's"]], "BEB_cross_section_Å²": {"10 eV": 0.242, "12 eV": 1.05, "15 eV": 3.32, "20 eV": 8.87, "30 eV": 17.2, "50 eV": 24.3, "70 eV": 26.0, "100 eV": 25.5, "200 eV": 20.6, "500 eV": 12.2, "1000 eV": 7.43}, "its_peak": {"eV": 77, "Å²": 26.1}, "BEB_rate_coefficient_for_Maxwellian_electrons_m³_per_s": {"kT = 2 eV": 6.2e-16, "kT = 3 eV": 4.9e-15, "kT = 5 eV": 3.2e-14, "kT = 10 eV": 1.7e-13}, "agreement": "Its first level, at 8.92 eV, is 2% above ωB97M-V's vertical ionisation energy. Its peak is 15% above that on Hartree–Fock's levels, and its rate at kT = 3 eV is 31% above theirs."}, "in_ωB97M-V": {"dipole_moment_D": 4.54, "mean_polarisability_Å³": 18.5}, "atoms_in_ωB97X-D3(BJ)_Å": "Sn 0.000 0.000 0.000; F -0.238 -1.920 0.456; O -1.606 0.689 0.978; C -1.845 0.290 2.313; C -2.369 1.504 3.093; C -2.904 -0.820 2.331; C -0.538 -0.283 2.951; N 0.692 0.151 2.252; C 1.041 1.549 2.533; C 1.813 -0.746 2.564; H -3.269 1.892 2.592; H -2.636 1.229 4.126; H -1.630 2.317 3.132; H -3.848 -0.436 1.915; H -3.094 -1.181 3.356; H -2.563 -1.664 1.713; H -0.469 -0.014 4.021; H -0.556 -1.377 2.872; H 1.968 1.807 2.000; H 0.237 2.206 2.176; H 1.192 1.712 3.615; H 2.047 -0.734 3.643; H 2.705 -0.422 2.006; H 1.550 -1.766 2.253", "run_times": ["ωB97X-D3(BJ) relaxations of a neutral species, with its vibrations, and its single points in four functionals and with spin–orbit coupling, and its ions at that structure, its Hartree–Fock orbitals and its dipole in small fields, in PySCF (24 atoms): 1,293 s on 16 vCPUs (AMD EPYC).", "ωB97X-D3(BJ) single points of a neutral and its cation, with the neutral's Hartree–Fock orbitals and G0W0 levels, in PySCF (24 atoms): 161 s on 16 vCPUs (AMD EPYC)."]}